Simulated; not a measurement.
{"formula": "CuAlTe2", "space_group": "I-42d", "property": "Raman spectrum", "method": {"name": "harmonic modes at Γ, from force constants by displacements in r²SCAN+rVV10, and Born charges and Raman tensors by perturbation theory in r²SCAN, with Placzek's formula for a powder's areas at 532 nm and 300 K, off resonance", "program": "The DFT code, with our own scripts for the modes, their symmetries and their areas", "known_error": "In our tests on 40 insulators, half of 110 measured Raman lines were met within 1.4%, and nine in ten within 7%."}, "notes": ["Strongest means of largest area. Widths aren't calculated, and a narrow line may stand taller.", "Stability away from Γ wasn't calculated.", "The values leave out spin–orbit coupling.", "The remaining notes are on the crystal's structure and ground state.", "r²SCAN+rVV10 puts Cu's and Ag's filled d levels too high, so such a compound's gap is typically 0.6 to 1.1 eV too narrow, and can close.", "With spin–orbit coupling a gap in r²SCAN+rVV10 is usually too narrow, so it needn't be nearer the real one than the gap without."], "caution": "Some of these results are doubtful; see the notes after them.", "structure": {"cell": {"a": 6.015, "c": 11.953}, "sites": [["Cu", "4a", 0, 0, 0], ["Al", "4b", 0, 0, 0.5], ["Te", "8d", 0.2408, 0.25, 0.125]], "relaxed_in": "r²SCAN+rVV10", "starting_structure": "a calculated one from the Materials Project"}, "values": {"lines_allowed_by_symmetry": 13, "strongest_line_cm-1": null, "strongest_line_percent_of_area": null, "strongest_line_efficiency_1e-9_per_cm_per_sr": null, "total_efficiency_1e-9_per_cm_per_sr": null, "lines": [{"frequency_cm-1": 60, "symmetry": "E", "area_percent_of_strongest": null, "kinetic_energy_and_motion": "Te 59%, Cu 38%"}, {"frequency_cm-1": 81, "symmetry": "B2", "area_percent_of_strongest": null, "kinetic_energy_and_motion": "Te 61%, Cu 28%"}, {"frequency_cm-1": 85, "symmetry": "E", "area_percent_of_strongest": null, "kinetic_energy_and_motion": "Te 76%"}, {"frequency_cm-1": 86, "symmetry": "B1", "area_percent_of_strongest": null, "kinetic_energy_and_motion": "Te 55%, Cu 39%"}, {"frequency_cm-1": 137, "symmetry": "A1", "area_percent_of_strongest": null, "kinetic_energy_and_motion": "Te 100%"}, {"frequency_cm-1": 150, "symmetry": "E", "area_percent_of_strongest": null, "kinetic_energy_and_motion": "Cu 77%, Te 22%; stretches Cu–Te"}, {"frequency_cm-1": 170, "symmetry": "E", "area_percent_of_strongest": null, "kinetic_energy_and_motion": "Cu 55%, Te 45%; stretches Cu–Te"}, {"frequency_cm-1": 174, "symmetry": "B2", "area_percent_of_strongest": null, "kinetic_energy_and_motion": "Cu 54%, Te 46%; stretches Cu–Te"}, {"frequency_cm-1": 318, "symmetry": "E", "area_percent_of_strongest": null, "kinetic_energy_and_motion": "Al 90%; stretches Al–Te"}, {"frequency_cm-1": 323, "symmetry": "B1", "area_percent_of_strongest": null, "kinetic_energy_and_motion": "Al 93%; stretches Al–Te"}], "other_lines_cm-1": [164, 290, 297], "optical_modes_by_where_symmetry_allows_them": {"Raman": "A1 + 3B1", "Raman and infrared": "3B2 + 6E", "neither Raman nor infrared": "2A2"}, "mean_electronic_permittivity": 8.59}, "ground_state": {"method": "r²SCAN+rVV10", "program": "dft", "energy_above_hull_meV_per_atom": 0, "magnetic_order": "none"}, "notes_on_the_results": {"notes": ["Of the 13 lines, 10 are described in full.", "The program's own bound on the numerical error of the Raman tensors, in r²SCAN, stayed over a quarter of their largest entry on the meshes that were tried. That happens where the bands are light and the gap is narrow, and here the gap on the k-mesh is about 1.7 eV. So the lines' areas are unsettled, and nothing that rests on them counts as a value.", "By the unsettled areas, the line of largest area, at 137 cm⁻¹ and of symmetry A1, has an efficiency of 3771 × 10⁻⁹ per cm and steradian, and 61% of the area of all the transverse lines. Together, they have 6145 in the same unit.", "The Raman tensors hadn't settled with the k-points and the real-space grids. The DFT code bounds their error by 30% of the largest entry, and a strength goes as their square.", "With a least direct gap of only 1.70 eV in r²SCAN+rVV10, the Raman strengths are rough, and in our test a gap of 1.2 eV gave ZnO the wrong strongest line. They grow fast as a gap narrows, so any error in the gap shows in them, and a laser of 2.33 eV that is near the real gap, or above it, gives other strengths, by resonance.", "Polar modes are given at their transverse frequencies, with only the Raman area that is scattered near those. Their longitudinal and oblique waves scatter at other frequencies, up to 334 cm⁻¹, and are left out of the lines, the total and the shares."]}, "run_times": {"this_property": ["r²SCAN+rVV10 finite-difference Γ-point phonons with their ground state (8 atoms, 75 k-points): 4.0 min on 16 vCPUs (AMD EPYC).", "r²SCAN DFPT permittivity and Born charges with their ground state (8 atoms, 75 k-points, 288-point k-mesh for the field's response in a reduced basis): 7.4 min on 4 vCPUs (AMD EPYC).", "r²SCAN DFPT Raman tensors and χ⁽²⁾ with their ground state, 2 runs (8 atoms): 14 min (4×4×4 k-mesh, 288-point k-mesh for the field's response in a reduced basis) and 16 min (5×5×5 k-mesh, 6×6×6 k-mesh for the field's response in a reduced basis) on 16 vCPUs (AMD EPYC).", "Together these used 9.6 vCPU-hours."]}}